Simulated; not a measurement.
{"molecule": "InMe2(iPr)", "what": "The cross section and rate for the ionisation of isopropyldimethylindium by electrons, with its polarisability, in the gas", "formula": "C5H13In", "ligands": {"Me": "methyl", "iPr": "isopropyl"}, "about": "Each species is calculated as one molecule in vacuum, in its lowest form found. Molecules are chosen to fill series, and some have never been made.", "series": ["The ions of MMe2(iPr), in the gas", "The ions of InMe2X, in the gas", "The ions of InMe₃₋ₙ(iPr)ₙ, in the gas"], "method": {"structure": "The lowest form found of the neutral, a singlet, from starts that the learned potential OrbMol-v2 proposed. It was relaxed in ωB97X-D3(BJ), in PySCF.", "cross_section": "The binary-encounter-Bethe (BEB) model of Kim and Rudd (Phys. Rev. A 50, 3954), a formula with no fitted constant, on the binding and kinetic energies of Hartree–Fock orbitals from PySCF 2.15.1. Those are in def2-TZVP. The level with the largest share (100%) of the orbital that ωB97X-D3(BJ)'s ion lacks is moved to ωB97M-V's vertical ionisation energy, as is any that lies above that, and the others keep Hartree–Fock's energies, which are often too deep. The rates depend strongly on those levels, so they're rougher than the peak. It's the total over all the ions that a collision gives, but leaves out excitation followed by autoionisation. Orbitals of like energies are listed together. Atoms beyond Ne have that basis uncontracted, and SBKJC core potentials, after Huo and Kim (Chem. Phys. Lett. 319, 576). Ionisation from those cores is left out.", "on_G₀W₀'s_levels": "The same sum, on ωB97X-D3(BJ)'s orbitals in that basis, with their binding energies from PySCF's G₀W₀ (density-fitted, by analytic continuation), and with no level moved. Each estimates a band of the photoelectron spectrum, without spin–orbit coupling, though beyond about 20 eV a real band often breaks up into satellites. Levels that DFT puts deeper than 40 eV only keep DFT's energies, and are marked so. A level's make-up is Löwdin's, in the free atoms' orbitals.", "dipole_and_polarisability": "ωB97M-V without its VV10 term, in PySCF, with all electrons in x2c-TZVPPall and diffuse functions. The polarisability is the electronic part alone, from the dipole in small static fields."}, "checks_against_measurements": ["On 13 measured peak cross sections of main-group molecules (etchants, CO2 and halides of Si, Ga, Ge and Sn), BEB on Hartree–Fock's levels is off by a mean of 1.54 Å² (20.6%), and it misses the limits that were set beforehand (20% in values, 50% in their differences, and 85% of those with the right sign). Its mean signed error is -9.8%, and its largest is 3.71 Å². Its differences between related molecules are 38% off, and 10 of the 11 that are clearly not zero have the right sign. On those 13, BEB on G₀W₀'s levels is off by 22.7%, and misses the limits too. On 7 more (alcohols, oxides of nitrogen and C2H2), which are too few to judge, the two are off by 12.5% and 20.6%, or 16.1% and 19.5% with a rough value for SiMe4.", "The rates, and the cross sections away from the peak, aren't checked.", "On 240 measured photoelectron bands up to 20 eV, of 50 small closed-shell molecules with no metal (matched in order), G₀W₀ is off by a mean of 0.24 eV (1.6%) and at most 1.0 eV, which passes the limit of 3% that was set beforehand. On 58 measured first bands of closed shells, many with heavy atoms, G₀W₀ is off by a mean of 0.15 eV (1.3%) and at most 0.5 eV, which passes the limit of 3% that was set beforehand. Radicals' aren't checked.", "On 16 measured polarisabilities (of hydrides, halides, three metallocenes and OsO4), ωB97M-V is off by a mean of 0.31 Å³ (3.6%), which passes the limit of 6% that was set beforehand, as do its trends. It had no case like this one, so this counts as unchecked."], "vertical_ionisation_energy_eV": {"ωB97M-V": 8.28, "PBE0-D3(BJ)": 8.05, "r²SCAN-D4": 7.89, "B2GP-PLYP-D3(BJ)": 8.2, "CCSD(T)": 8.34}, "Hartree–Fock_orbitals_[binding_eV,kinetic_eV,electrons]": [[8.9, 33.5, 2, "moved to the ionisation energy"], [9.7, 31.7, 2], [12.6, 29.2, 2], [12.8, 33.7, 2], [13.0, 26.1, 2], [14.3, 25.9, 8], [14.5, 25.5, 2], [14.9, 27.4, 2], [16.0, 24.1, 2], [16.3, 24.2, 2], [20.8, 34.8, 2], [24.3, 41.6, 4], [25.0, 34.8, 2], [27.1, 108.9, 4], [27.2, 118.8, 6], [28.4, 46.6, 2], [96.5, 89.6, 6], [143.8, 59.7, 2], [304.9, 436.0, 10]], "BEB_cross_section_Å²": {"10 eV": 0.392, "12 eV": 1.08, "15 eV": 2.66, "20 eV": 6.85, "30 eV": 12.7, "50 eV": 17.6, "70 eV": 18.6, "100 eV": 18.1, "200 eV": 14.4, "500 eV": 8.56, "1000 eV": 5.22}, "its_peak": {"eV": 74, "Å²": 18.6}, "BEB_rate_coefficient_for_Maxwellian_electrons_m³_per_s": {"kT = 2 eV": {"value": 6e-16, "with_the_methods'_highest_and_lowest_ionisation_energies": [5.9e-16, 7.1e-16]}, "kT = 3 eV": {"value": 4.2e-15, "with_the_methods'_highest_and_lowest_ionisation_energies": [4.2e-15, 4.6e-15]}, "kT = 5 eV": {"value": 2.5e-14, "with_the_methods'_highest_and_lowest_ionisation_energies": [2.5e-14, 2.7e-14]}, "kT = 10 eV": {"value": 1.3e-13, "with_the_methods'_highest_and_lowest_ionisation_energies": [1.3e-13, 1.3e-13]}}, "on_G₀W₀'s_levels": {"G₀W₀_levels_[binding_eV,kinetic_eV,electrons,make-up]": [[8.5, 34.6, 2, "68% C 2p"], [9.2, 33.0, 2, "77% C 2p"], [11.9, 30.4, 2, "57% C 2p, 40% H 1s"], [11.9, 34.2, 2, "74% C 2p, 23% H 1s"], [12.4, 26.6, 2, "56% C 2p, 27% In 5s"], [13.5, 26.4, 10, "59% C 2p, 37% H 1s"], [13.9, 28.2, 2, "68% C 2p, 28% H 1s"], [15.0, 24.6, 4, "66% C 2p, 25% H 1s"], [18.6, 36.1, 2, "32% H 1s, 32% C 2s"], [21.3, 46.7, 4, "42% C 2s, 35% H 1s"], [22.1, 35.7, 2, "48% C 2s, 34% H 1s"], [23.5, 106.8, 4, "85% In 4d"], [23.7, 116.3, 6, "95% In 4d"], [24.5, 42.0, 2, "58% C 2s, 21% H 1s"], [84.4, 89.9, 6, "100% In 4p", "DFT's"], [127.5, 60.5, 2, "98% In 4s", "DFT's"], [279.0, 435.6, 10, "99% C 1s", "DFT's"]], "BEB_cross_section_Å²": {"10 eV": 0.413, "12 eV": 1.12, "15 eV": 3.34, "20 eV": 8.03, "30 eV": 14.6, "50 eV": 19.7, "70 eV": 20.7, "100 eV": 20.0, "200 eV": 15.8, "500 eV": 9.36, "1000 eV": 5.7}, "its_peak": {"eV": 72, "Å²": 20.7}, "BEB_rate_coefficient_for_Maxwellian_electrons_m³_per_s": {"kT = 2 eV": 6.7e-16, "kT = 3 eV": 4.9e-15, "kT = 5 eV": 3e-14, "kT = 10 eV": 1.5e-13}, "agreement": "Its first level, at 8.47 eV, is 2% above ωB97M-V's vertical ionisation energy. Its peak is 11% above that on Hartree–Fock's levels, and its rate at kT = 3 eV is 16% above theirs."}, "in_ωB97M-V": {"dipole_moment_D": 0.22, "mean_polarisability_Å³": 15.3}, "atoms_in_ωB97X-D3(BJ)_Å": "In 0.000 0.000 0.000; C 0.685 -0.635 -1.941; H -0.037 -1.300 -2.439; H 1.635 -1.187 -1.837; H 0.880 0.230 -2.594; C -1.497 -1.114 1.075; H -2.123 -0.454 1.695; H -2.149 -1.686 0.397; H -1.006 -1.834 1.753; C -0.252 2.646 1.536; C 0.842 1.792 0.883; C 1.660 2.595 -0.133; H -0.816 2.083 2.299; H 0.168 3.542 2.030; H -0.985 3.010 0.794; H 1.523 1.445 1.682; H 1.034 2.943 -0.973; H 2.479 1.999 -0.569; H 2.112 3.495 0.324", "run_times": ["ωB97X-D3(BJ) relaxations of a neutral species, with its vibrations, and its single points in four functionals and with spin–orbit coupling, and its ions at that structure, its Hartree–Fock orbitals and its dipole in small fields, in PySCF (19 atoms): 622 s on 8 vCPUs (Intel Xeon).", "ωB97X-D3(BJ) single points of a neutral and its cation, with the neutral's Hartree–Fock orbitals and G0W0 levels, in PySCF (19 atoms): 78 s on 8 vCPUs (AMD EPYC)."]}